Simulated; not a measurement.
{"formula": "K2Pb2TeSe2", "space_group": "C2/m", "property": "Bader charges", "method": {"name": "r²SCAN+rVV10, with Bader's analysis of the density", "program": "our DFT code", "known_error": "In our tests on over 100 crystals, our DFT code's and VASP's mean charges of an element differed by 0.01 e in the median, and by about 0.3 e at most, in perchlorates, where our DFT code's match a calculation with all the electrons."}, "notes": ["A Bader charge is not an oxidation state: in a salt it's usually smaller, and in an alloy it also counts how the atoms share the space.", "Our own script averages the atoms' charges, and gives any maximum of the density on a bond between two like atoms of a non-metal or metalloid to those atoms.", "The values leave out spin–orbit coupling.", "The remaining notes are on the crystal's structure and ground state.", "Without spin–orbit coupling, the gap in r²SCAN+rVV10 of a compound of Pb, Bi or Po can be far wider than the real one, as it is in PbTe and Bi₂Te₃.", "With spin–orbit coupling a gap in r²SCAN+rVV10 is usually too narrow, so it needn't be nearer the real one than the gap without."], "structure": {"cell": {"a": 14.809, "b": 4.554, "c": 8.471, "beta": 112.94}, "sites": [["K", "4i", 0.4703, 0, 0.2763], ["Pb", "4i", 0.2129, 0, 0.285], ["Te", "2a", 0, 0, 0], ["Se", "4i", 0.1446, 0, 0.5474]], "relaxed_in": "r²SCAN+rVV10", "starting_structure": "a calculated one from the Alexandria database"}, "values": {"mean_charges_e": {"K": 0.8, "Pb": 0.77, "Te": -1.1, "Se": -1.02}, "mean_basin_volumes_Å3": {"K": 22.8, "Pb": 34.2, "Te": 56.2, "Se": 39.8}}, "ground_state": {"method": "r²SCAN+rVV10", "program": "our DFT code", "energy_above_hull_meV_per_atom": 127, "magnetic_order": "none"}, "notes_on_the_results": {"notes": ["The basins leave out 5% of the cell, where the density is under 0.001 electrons per bohr³.", "The remaining notes are on the crystal's structure and ground state.", "Another structure of this formula, one from our own calculations in space group Fdd2, lies 122 meV per atom below the crystal."]}, "run_times": {"this_property": ["Our DFT code, r²SCAN+rVV10 single point with Bader charges (7 atoms, 200 k-points): 21 s on 4 vCPUs (AMD EPYC)."]}}